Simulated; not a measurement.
{"formula": "Bi2Se3", "space_group": "C2/m", "property": "point defect", "of": {"defect": "interstitial H"}, "method": {"name": "HSE06 supercell at one k-point, with the atoms held where r²SCAN+rVV10 left them after a search in PBEsol, and corrected for its size", "program": "VASP 6.6.1, with our DFT code for the band gap and the permittivities, and pydefect 0.10.1 for the correction", "known_error": "Hydrogen's levels were 0.09 eV from measured ones on average in eight semiconductors."}, "notes": ["Charges from +1 to −1 were calculated, in a supercell of 50 atoms whose images lie 9.6 Å apart. There, at one mean-value k-point, away from Γ, VASP relaxed twelve defect structures with PBEsol, and then, with r²SCAN+rVV10, the best at each charge that the defect held. A relaxation stops, often at its first step in the second functional, once it is predicted to gain under 4 meV more in the first or 8 meV in the second, and that gain is counted. One that runs out of steps may have up to 50 meV left. The size correction (after Kumagai and Oba) uses a static permittivity of 14 to 81 by axis.", "Only its likeliest places were calculated, so a lower one may have been missed. Only the nearest neighbours are listed, so longer bonds may be left out.", "A shallow level's depth isn't the hybrid's own, since the model takes its mass and permittivity from the study in r²SCAN.", "The remaining notes are on the crystal's structure and ground state.", "The ground state's two gaps alone don't show whether spin–orbit coupling has inverted the bands.", "Without spin–orbit coupling, the gap in r²SCAN+rVV10 of a compound of Pb, Bi or Po can be far wider than the real one, as it is in PbTe and Bi₂Te₃.", "With spin–orbit coupling a gap in r²SCAN+rVV10 is usually too narrow, unless the bands are inverted, so it needn't be nearer the real one than the gap without."], "values": {"host_band_gap_eV": 0.84, "stable_charges": [1, 0], "transition_levels": [{"charges": "+1/0", "above_valence_band_eV": 0.84, "below_conduction_band_eV": 0.0, "kind": "shallow donor"}]}, "structure": {"cell": {"a": 14.923, "b": 4.044, "c": 9.557, "beta": 93.8}, "sites": [["Bi", "4i", 0.0217, 0, 0.2916], ["Bi", "4i", 0.2331, 0, 0.6989], ["Se", "4i", 0.1705, 0, 0.1391], ["Se", "4i", 0.3597, 0, 0.5049], ["Se", "4i", 0.4323, 0, 0.1439]], "relaxed_in": "r²SCAN+rVV10", "starting_structure": "a calculated one from the Materials Cloud three-dimensional crystals database, as copied in the data set Massive Atomic Diversity"}, "ground_state": {"method": "r²SCAN+rVV10", "program": "our DFT code", "energy_above_hull_meV_per_atom": 62, "magnetic_order": "none"}, "notes_on_the_results": {"notes": ["VASP then ran HSE06 on three of the defect's structures and on the perfect cell, with the atoms held. Those are the states that were stable in r²SCAN or might become so, and the hybrid hasn't tested any other charge. The valence-band top is the perfect cell's highest level, moved by r²SCAN's step from its k-point to the true top, and the gap of 0.8 eV is HSE06's by our DFT code. These values leave out spin–orbit coupling, which narrows the ground state's gap by 0.23 eV.", "As the Fermi level rises through the gap, the defect's charge goes from +1 to 0. (+1/0) is shallow: no deeper state of its electron was found, and a hydrogen-like model with a calculated band mass of 0.2 free-electron masses binds it by under 0.01 eV. No negative state was found to be stable in the gap (though the crossing (+1/−1) lies only 0.26 eV inside the conduction band).", "Counting from the valence-band top, the study from r²SCAN+rVV10's energies, in the same gap, has (+1/0) shallow, under 0.01 eV from the conduction-band bottom by a hydrogen-like model.", "At a charge of +1, it has 1 Se at 1.51 Å.", "The remaining notes are on the crystal's structure and ground state.", "The crystal lies 62 meV per atom above another structure of this formula, a measured one (COD 9011965) in space group R-3m."]}, "run_times": {"this_property": ["Our DFT code, r²SCAN single point, 2 runs (10 atoms): 9 s (40 k-points) and 14 s (144 k-points) on 4 vCPUs (AMD EPYC).", "Our DFT code, r²SCAN single point with band energies (10 atoms, 96 k-points, bands at 140 k-points): 14 s on 16 vCPUs (AMD EPYC).", "Our DFT code, r²SCAN single point with band energies, 5 runs (10 atoms): from 15 s (81 k-points, bands at 4 k-points) to 21 s (96 k-points, bands at 39 k-points) on 4 vCPUs (AMD EPYC), summing to 87 s.", "Our DFT code, HSE06 single point with band energies (10 atoms, 60 k-points, bands at 6 k-points): 3.0 min on 16 vCPUs (AMD EPYC).", "Our DFT code, r²SCAN DFPT Γ-point phonons, permittivity and Born charges with their ground state (10 atoms, 144 k-points, further k-points of its own for the field's response): 2.1 min on 16 vCPUs (AMD EPYC).", "pydefect, finite-size charge corrections, 14 runs: 2 to 4 s each on 4 vCPUs (Intel Xeon), summing to 38 s.", "Its runs, timed or not, include those on the perfect crystal, and the semilocal search for the defect's structures."]}}